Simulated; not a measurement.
{"formula": "KPtPaS3", "space_group": "Cmcm", "property": "refractive index and optical absorption", "method": {"name": "r²SCAN by independent particles, moved to HSE06's gap, without excitons, local fields, phonons or spin–orbit coupling", "program": "dft", "known_error": "In our tests on 54 crystals with direct gaps over 1.2 eV, it missed the refractive index measured below the gap by 3% on average, while Abbe numbers were about a quarter too high, and absorption near the edge was often only half the measured."}, "notes": ["If p, d or f levels of Pt and Pa form a band edge, spin–orbit coupling mixes them, which can brighten a weak or forbidden transition, though not one that parity forbids, and can shrink the spread between polarisations. r²SCAN misplaces the f levels of Pa, so the transitions from or to them are unreliable.", "The onsets share the error of HSE06's gap. In our three tests on gaps that end in an empty f level, HSE06 without spin–orbit coupling lay 0 to 1.1 eV above the measured optical gap.", "Coordinates of k are in the reciprocal axes of the conventional cell.", "The remaining notes are on the crystal's structure and ground state.", "Few compounds of Pa have been made, so a missing competing phase is likelier than usual.", "The ground state's two gaps alone don't show whether spin–orbit coupling has inverted the bands.", "With spin–orbit coupling a gap in r²SCAN is usually too narrow, unless the bands are inverted, so it needn't be nearer the real one than the gap without."], "caution": "Some of these results are doubtful; see the notes after them.", "structure": {"cell": {"a": 3.979, "b": 14.085, "c": 10.113}, "sites": [["K", "4c", 0, 0.2529, 0.25], ["Pt", "4c", 0, 0.5319, 0.25], ["Pa", "4a", 0, 0, 0], ["S", "4c", 0, 0.9322, 0.25], ["S", "8f", 0, 0.3734, 0.5519]], "relaxed_in": "r²SCAN", "starting_structure": "a calculated one from the Alexandria database"}, "values": {"refractive_index_at_long_wavelengths": 2.83, "electronic_permittivity": 8.08, "refractive_index_at_589_nm": 3.63, "refractive_index_at_589_nm_by_polarisation": {"along a": 3.25, "along b": 2.72, "along c": 4.93}, "birefringence_at_long_wavelengths": 0.726, "birefringence_at_589_nm": 2.211, "abbe_number": null, "onset_of_direct_absorption_at_1_per_μm_eV": 1.65, "onset_above_band_gap_eV": 0.21, "onset_of_direct_absorption_at_10_per_μm_eV": 2.11, "direct_absorption_at_589_nm_per_μm": 8.9, "efficiency_of_an_ideal_solar_cell_0.5_μm_thick_by_direct_absorption_percent": 25.6}, "ground_state": {"method": "r²SCAN", "program": "dft", "energy_above_hull_meV_per_atom": 23, "magnetic_order": "none"}, "notes_on_the_results": {"notes": ["Every transition is moved up by 0.69 eV, which makes the least direct gap 1.44 eV, as in HSE06. That is also its band gap.", "The transition across r²SCAN's least direct gap, at the zone-boundary point k = (0, 1, 0), is forbidden or nearly so: its Kane energy 2|p|²/m is under 0.01 eV. The first transition at that point whose mean Kane energy is 1 eV or more lies 3.06 eV higher.", "Some polarisation reaches 1 per μm at 1.63 eV, and at 1.80 eV all of them do, a spread of 0.17 eV. By axis, it is first reached at 1.63 eV along a, 1.80 eV along b and 1.71 eV along c.", "Up to 8 eV, the mean ε₂, smoothed by 0.1 eV, has peaks of 9.5 at 2.4 eV, 6.1 at 4.1 eV and 6.4 at 6.1 eV.", "Light of 589 nm lies above the direct gap, so the index there is the real part of a complex one, which we haven't tested and which can change fast with the wavelength. The mean index doesn't rise from 656 nm to 486, where it is 3.22 and 2.57, so it has no Abbe number.", "The mean indices, the absorption, its onsets and the efficiency are from n and k averaged over the three principal polarisations, whose permittivities are the eigenvalues of the complex tensor. The electronic permittivity is the mean of those eigenvalues in the static limit, and so needn't be the mean index squared. At 589 nm the three polarisations have indices of 2.72, 3.25 and 4.93, and coefficients 4πk/λ of 2.3, 9.0 and 15 per μm. Where the polarisations differ much, a real film or powder can be far from their mean, depending on its grains' size and orientation.", "Sunlight (AM1.5G) offers 31.1 mA/cm² above the band gap of 1.44 eV, of which a film 500 nm thick on a mirror, with no reflection at its front, absorbs 24.4. With only the radiative loss of a perfect absorber with that gap, a film's efficiency would be 25.6%.", "Spin–orbit coupling, which is left out, narrows the least direct gap by 0.11 eV, and may move the onsets by as much.", "The remaining notes are on the crystal's structure and ground state.", "At its size, the gap in r²SCAN is typically 20 to 40% too narrow, by our tests, and can be under half the real one."]}, "run_times": {"this_property": ["HSE06 single point with band energies (12 atoms, 81 k-points, bands at 5 k-points): 2.8 min on 16 vCPUs (AMD EPYC).", "r²SCAN single point with independent-particle optics (12 atoms, 120 k-points, 60-point k-mesh for the optics, 145 bands, k·p interpolation between the k-points): 2.7 min on 4 vCPUs (AMD EPYC).", "r²SCAN single point with independent-particle optics (12 atoms, 120 k-points, 1 k-point for the optics, 52 empty bands): 25 s on 4 vCPUs (AMD EPYC).", "Together these used 57 vCPU-minutes."]}}